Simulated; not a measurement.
{"property": "how strain changes a hop's barrier", "host": "rock-salt MgO", "formula": "MgO", "defect": "an interstitial Be", "symbol": "Be_i", "method": "Plane-wave PAW DFT, in a supercell of 160 sites with one k-point away from Γ, Gaussian smearing of 0.01 eV and no symmetry, at 0 K and without vibrations, dispersion or spin–orbit coupling. The starts are the lowest form and the highest saddle of the lowest path for long-range travel that a search with elastic bands had found in r²SCAN, without strain and with an older build. r²SCAN relaxed the atoms to 0.005 eV/Å without strain, and to 0.01 at each strain of the series. The saddle, to twice those forces, came from a minimum-mode search that tested its curvature and order once but not its ends, and was mostly followed by relaxations across that mode and our own Newton steps along it. HSE06 and PBEsol each moved the atoms again, without strain. Each method has its own lattice and elastic constants, and its cutoff's middle is 570 eV in r²SCAN, 510 eV in HSE06 and 510 eV in PBEsol. Each relaxed cell was searched for lower electronic states. A strained one starts from the unstrained structure and magnetic order, so another form may come lower under strain. Dipoles come from the stress less the perfect supercell's, averaged over the defect's own symmetry. Charged formation energies have Kumagai and Oba's correction, with r²SCAN's static permittivity and its slope in the strain. Their dipoles take the band edge's own slope, in place of the program's estimated offset. A barrier is a plain difference of energies.", "known_error": "This kind missed its check against measurements. The main methods missed five measured migration volumes, all small, by 93% of their mean size on average. Only one was in a host with a gap, germanium, where r²SCAN has the right sign but over twice the size. No saddle's anisotropy was checked. A migration volume can depend on the supercell's size, mostly in oxides and Ge. In r²SCAN a larger supercell changed 13 of 77 migration volumes by over 10% and 0.5 Å³, with a median of 19% among those. Ten of them were among the 32 in oxides, and two among the five in Ge.", "definitions": "Strain and stress are positive in tension. The conventional cell's a lies along x and its b in the plane of x and y, and tensors are listed as xx, yy, zz, yz, xz and xy. The elastic dipole is minus the formation energy's slope in the strain, with the atoms' chemical potentials fixed. The relaxation volume is that energy's slope in the pressure, where 1 Å³ is 6.24 meV/GPa. It's the crystal's change of volume at a fixed number of sites. An atom's listed neighbours are only its nearest, and may leave out bonds that are over about a tenth longer. A charged defect's values depend on where its electrons go, and have the Fermi level tied to the valence band's top unless they name the conduction band. Where a strain splits either edge, dipoles and slopes take its mean. The barrier is the saddle's energy over the lowest form's, which needn't lie beside it, and leaves out the defect's formation. The migration dipole is the saddle's less the mean over the lowest form's orientations, and a positive migration volume means that pressure raises the barrier. Under biaxial strain the crystal is a film on the named plane with a free face, and under uniaxial stress a bar along the named direction with free sides, both by linear elasticity. Slopes are for the printed orientation under each equivalent plane or direction. The series takes at each sign the one that lowers the energy most, as if the defect could turn, and does so for the form and the saddle separately, so it gives the easiest copy of this hop, which needn't be enough for long-range travel. The barrier's slopes hold only while a strain splits the lowest form's orientations by less than kT.", "notes": ["This charge needn't be the stable one at a given Fermi level."], "host_crystal": {"space_group": "Fm-3m", "a_b_c_Å": {"r²SCAN": [4.204, 4.204, 4.204], "HSE06": [4.202, 4.202, 4.202], "PBEsol": [4.215, 4.215, 4.215]}, "volume_per_atom_Å3": {"r²SCAN": 9.29, "HSE06": 9.27, "PBEsol": 9.36}, "bulk_modulus_GPa": {"r²SCAN": 167, "HSE06": 167, "PBEsol": 157}, "elastic_constants_in_r²SCAN_GPa": {"C11": 310, "C12": 95, "C44": 157}, "band_gap_eV": {"r²SCAN": 5.69, "HSE06": 6.55, "PBEsol": 4.62}, "gap_under_pressure_meV_per_GPa": {"r²SCAN": 61.2, "HSE06": 64.5, "PBEsol": 61.0}}, "lowest_form": {"charge": 2, "net_spin_μB": 0, "structure_in_r²SCAN": {"point_group_within_0.1_Å": "-43m", "in_words": "One Be lies between the sites, with 4 O at 1.62 Å and 4 Mg at 2.14 Å. The host's other largest moves are Mg by 0.32 Å, Mg by 0.32 Å, Mg by 0.32 Å and Mg by 0.32 Å.", "nearest_atoms_Å": ["Be 0.00 0.00 0.00", "O -0.94 0.94 0.94", "O -0.94 -0.94 -0.94", "O 0.94 0.94 -0.94", "O 0.94 -0.94 0.94", "Mg -1.24 1.24 -1.23", "Mg -1.23 -1.24 1.24", "Mg 1.24 1.24 1.23", "Mg 1.23 -1.24 -1.24"]}, "Bader_charges_and_volumes_in_r²SCAN": "Be +1.71 e and 1.3 Å³; the perfect host's Mg +1.74 e and 4.4 Å³; the perfect host's O -1.74 e and 14.1 Å³", "elastic_dipole_eV": {"r²SCAN": [12.0, 12.0, 12.0, 0.0, 0.0, 0.0], "HSE06": [11.5, 11.5, 11.5, 0.0, 0.0, 0.0], "PBEsol": [11.8, 11.8, 11.8, 0.0, 0.0, 0.0]}, "relaxation_volume_Å3": {"r²SCAN": 11.5, "HSE06": 11.1, "PBEsol": 12.0}, "relaxation_volume_with_the_Fermi_level_at_the_conduction_band_Å3": {"r²SCAN": 31.1, "HSE06": 31.7, "PBEsol": 31.6}}, "saddle": {"charge": 2, "net_spin_μB": 0, "structure_in_r²SCAN": {"point_group_within_0.1_Å": "mm2", "in_words": "One Be lies between the sites, with 2 O at 1.52 Å, 1 Mg at 2.02 Å and 1 Mg at 2.19 Å. One Mg has 4 O at 1.82 to 1.95 Å, 1 Be at 2.02 Å and 1 Mg at 2.40 Å, and lies 0.90 Å from a site of Mg, which in the perfect crystal has 6 neighbours at a mean 2.10 Å. The host's other largest moves are O by 0.44 Å, O by 0.44 Å, Mg by 0.34 Å and Mg by 0.34 Å.", "nearest_atoms_Å": ["Mg 0.00 0.72 -0.71", "Be 0.00 -0.72 0.71", "O 0.00 -0.09 2.10", "O 0.00 -2.10 0.09", "O 0.00 0.07 -2.41", "O 0.00 2.42 -0.07", "O -1.67 0.01 -0.01", "O 1.67 0.01 -0.01", "Mg 0.00 -2.27 2.26", "Mg -0.01 2.42 -2.41"]}, "Bader_charges_and_volumes_in_r²SCAN": "Be +1.72 e and 1.5 Å³; Mg +1.68 e and 4.2 Å³", "elastic_dipole_eV": {"r²SCAN": [5.5, 22.7, 22.7, -7.0, 0.0, 0.0], "HSE06": [5.3, 22.4, 22.4, -7.0, 0.0, 0.0], "PBEsol": [5.6, 22.1, 22.1, -6.6, 0.0, 0.0]}, "relaxation_volume_Å3": {"r²SCAN": 16.3, "HSE06": 16.1, "PBEsol": 16.9}, "relaxation_volume_with_the_Fermi_level_at_the_conduction_band_Å3": {"r²SCAN": 35.9, "HSE06": 36.7, "PBEsol": 36.4}}, "hop": {"largest_moves_between_its_ends": "Be by (2.1, 0.0, 0.0) Å", "barrier_eV": {"r²SCAN": 2.28, "HSE06": 2.28, "PBEsol": 2.15}, "migration_dipole_eV": {"r²SCAN": [-6.5, 10.8, 10.8, -7.0, 0.0, 0.0], "HSE06": [-6.2, 10.9, 10.9, -7.0, 0.0, 0.0], "PBEsol": [-6.2, 10.3, 10.3, -6.6, 0.0, 0.0]}, "migration_volume_Å3": {"r²SCAN": 4.8, "HSE06": 5.0, "PBEsol": 4.9}, "slopes_of_the_barrier": {"meV_per_%_of_biaxial_strain": {"(0 0 1), (0 1 0)": {"r²SCAN": 23, "HSE06": 22, "PBEsol": 23}, "(1 0 0)": {"r²SCAN": -255, "HSE06": -258, "PBEsol": -244}}, "meV_per_%_of_strain_under_uniaxial_stress": {"[1 1 0], [1 -1 0], [1 0 -1], [1 0 1]": {"r²SCAN": 11, "HSE06": 11, "PBEsol": 11}, "[0 1 1]": {"r²SCAN": -48, "HSE06": -50, "PBEsol": -45}, "[0 1 -1]": {"r²SCAN": -195, "HSE06": -196, "PBEsol": -185}}}, "classical_rates_with_an_assumed_prefactor_of_1e13_per_s": {"at_400_°C": {"log10_of_hops_per_s": {"r²SCAN": -4.1, "HSE06": -4.1, "PBEsol": -3.1}, "factor_at_1_GPa_of_pressure": {"r²SCAN": 0.59, "HSE06": 0.58, "PBEsol": 0.59}, "range_of_the_methods_in_decades": 1.0}}}, "agreement_of_the_methods": "Each of the defect's volumes and slopes has 3 methods. Of the 10 that aren't close to zero, they agree on every sign, and their range is a median 4% of the largest size.", "series_in_r²SCAN": {"hydrostatic_pressure": {"volume_change_%": [-1.5, 0.0, 1.5], "pressure_GPa": [2.58, 0.0, -2.42], "lowest_form": {"mean_distance_from_Be_to_its_4_nearest_O_Å": [1.618, 1.623, 1.628]}, "saddle": {"mean_distance_from_Be_to_its_2_nearest_O_Å": [1.51, 1.519, 1.528]}, "barrier_eV": [2.355, 2.28, 2.204]}, "biaxial_strain_on_(0 0 1)_unless_another_is_named": {"strain_%": [-2.0, -1.0, 0.0, 1.0, 2.0], "stress_GPa": [-7.88, -3.7, 0.0, 3.26, 6.12], "volume_change_per_unit_strain": 1.39, "lowest_form": {"mean_distance_from_Be_to_its_4_nearest_O_Å": [1.615, 1.619, 1.623, 1.627, 1.632]}, "saddle": {"plane": ["(0 0 1)", "(0 0 1)", null, "(1 0 0)", "(1 0 0)"], "mean_distance_from_Be_to_its_2_nearest_O_Å": [1.515, 1.516, 1.519, 1.537, 1.552]}, "barrier_eV": [2.214, 2.254, 2.28, 2.036, 1.809]}, "uniaxial_stress_along_[1 1 0]_unless_another_is_named": {"strain_%": [-1.0, 0.0, 1.0], "stress_GPa": [-3.4, 0.0, 3.19], "volume_change_per_unit_strain": 0.66, "lowest_form": {"mean_distance_from_Be_to_its_4_nearest_O_Å": [1.621, 1.623, 1.625]}, "saddle": {"direction": ["[1 1 0]", null, "[0 1 -1]"], "mean_distance_from_Be_to_its_2_nearest_O_Å": [1.518, 1.519, 1.524]}, "barrier_eV": [2.268, 2.28, 2.09]}}, "run_times": ["r²SCAN relaxation and search for lower states of the perfect supercell, in the DFT code (160 atoms): 104 s on 8 vCPUs (AMD EPYC).", "r²SCAN relaxation and search for lower states, in the DFT code (161 atoms): 300 s on 8 vCPUs (Intel Xeon).", "r²SCAN relaxations and searches for lower states under strain of the perfect supercell, in the DFT code, 5 runs (160 atoms): 143 to 279 s each on 8 vCPUs (AMD EPYC).", "r²SCAN relaxations and searches for lower states under strain, in the DFT code (161 atoms): 1,115 s on 8 vCPUs (AMD EPYC 9755).", "r²SCAN saddle search and search for lower states, in the DFT code (161 atoms): 558 s on 8 vCPUs (AMD EPYC).", "r²SCAN saddle searches and searches for lower states under strain, in the DFT code (161 atoms): 1,348 s on 8 vCPUs (AMD EPYC 9755).", "HSE06 relaxation and search for lower states of the perfect supercell, in the DFT code (160 atoms): 27 s on one H100.", "HSE06 relaxation and search for lower states, in the DFT code (161 atoms): 25 s on one H100.", "HSE06 saddle search and search for lower states, in the DFT code (161 atoms): 26 s on one H100.", "PBEsol relaxation and search for lower states of the perfect supercell, in the DFT code (160 atoms): 60 s on 8 vCPUs (AMD EPYC).", "PBEsol relaxation and search for lower states, in the DFT code (161 atoms): 192 s on 8 vCPUs (Intel Xeon).", "PBEsol saddle search and search for lower states, in the DFT code (161 atoms): 108 s on 8 vCPUs (AMD EPYC 9755)."]}